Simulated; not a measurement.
{"material": "amorphous SiO₂/largely crystalline HfO₂ with an oxide layer of 75% Ac and 25% Y", "family": "dipole layers between amorphous silica and largely crystalline hafnia", "design": {"dopant": "Y", "codopant": "Ac", "share": 75}, "added_cations_1e14_per_cm2": {"Ac": 5.44, "Y": 1.81}, "method": "Learned potentials made this structure. NEP89 quenched the two films, and PET-MAD relaxed them, and then, with every mass set to 25 u, melted the middle of the stack at 5000 K, held it at 3200 K for 4.5 ps, cooled it to 1400 K in 9 ps and then to 100 K, and relaxed it. r²SCAN at 500 eV (PAW, Γ point, dipole correction) then relaxed it for up to 12 steps, towards 0.12 eV/Å. Atoms tagged 0 stayed where the potentials put them, and those tagged 2 moved as one body. The undoped stacks' and crystalline oxides' values were calculated beforehand in the DFT code, with the same PAW files. A threshold shift is the vacuum step of a blank, which is the same stack with a layer of HfO₂, less this stack's.", "check_against_measurements": "This method missed its check: for six elements, differences between mean shifts were 0.32 V off, where 0.25 was allowed and predicting no change gives 0.44. That supports a large change's direction, and not its size. The other quantities are unchecked. No measured shift was compared for Ac. Measured with Y alone, in other stacks: −0.14 V for 0.1 nm of its oxide, and −0.22 V for 0.7 nm (Zheng et al., IEEE Transactions on Electron Devices, 2022).", "limits": "There is no silicon channel, gate metal or fixed charge, and the layer was put at the interface by hand. The potentials have no explicit long-range electrostatics. PET-MAD's energies favour large dipoles more than r²SCAN's do, so it probably exaggerates differences between layers. The slab's free faces can set its gap. The melt's height is fixed by an assumed volume for each oxide, which the added thickness mostly repeats.", "note": "This is one small glass. Its step scatters from glass to glass by 0.6 to 1.2 V, depending on the layer, so only the mean of many is a prediction. A state's shares are as the DFT code divides it among the atoms, and another division would give other shares.", "zero_of_the_shifts": "The blank only adds HfO₂ to HfO₂, which should shift nothing, yet its vacuum step lies 0.26 ± 0.05 V from that of the stack with no layer, for an unknown cause. So the zero of these shifts is unsure by about that much, and those from the blank were mostly more negative than the measured ones.", "threshold_shift_of_all_cells_V": {"mean": -0.555, "standard_error": 0.07, "cells": 128, "mean_from_the_stack_with_no_layer": -0.291}, "r2SCAN": {"vacuum_step_hafnia_less_silica_eV": -1.46, "slab_gap_eV": 3.748, "highest_filled_state_shares": {"O": 0.92, "Si": 0.03, "Hf": 0.0, "Ac": 0.02, "Y": 0.03}, "lowest_empty_state_shares": {"O": 0.48, "Si": 0.0, "Hf": 0.52, "Ac": 0.0, "Y": 0.0}, "threshold_shift_V": -0.129, "largest_force_left_eV_per_angstrom": 0.168, "dopants": {"Ac": {"effective_coordination_number": 5.89, "oxygen_bond_angstrom": 2.554, "share_of_its_oxygens_on_Si": 0.61, "share_of_its_oxygens_on_Hf": 0.45}, "Y": {"effective_coordination_number": 5.47, "oxygen_bond_angstrom": 2.254, "share_of_its_oxygens_on_Si": 0.83, "share_of_its_oxygens_on_Hf": 0.25}}, "Si_O_Si_bridges": 39, "oxygens_on_one_Si": 19, "O_O_bonds": 0}, "structure_from_the_learned_potentials": {"cell_angstrom": [10.5, 10.5, 30.0], "elements": "O Si O O Si O O O O O O O Si Si O O Si Si O O Si O O O O O O Si Si O Si Si O Si Si Si O Si O O O Si Si O O O O O Si Si O O Si Si O O O O O O Si O O O O Si O O O O Si O O O O Hf O O Hf O O O O O O O Hf O O O O O O Hf O O O O Hf O O O Hf Hf O O Hf Hf O O O O O O O O Hf O Hf O Hf Hf O Hf O Hf O Hf O Hf Hf O Hf O O Hf O Hf Hf O O Hf O Hf Ac O O Ac Ac O O Y Y Ac O O O O Ac O O O O Ac", "tags": "11101010001001110000010010011111101100010101111100010010000101001011001012222211221111222121212211221211112221111112122212222121211121212221121111111111111111111111", "positions_angstrom": [[4.68, 3.522, 10.336], [7.779, 9.575, 13.63], [8.874, 2.074, 11.946], [10.174, 3.996, 5.363], [5.354, 2.592, 11.487], [6.128, 1.006, 5.84], [5.818, 1.335, 10.472], [4.032, 7.667, 8.464], [0.287, 7.834, 7.678], [8.171, 8.088, 8.028], [5.319, 9.723, 16.268], [9.475, 1.37, 5.754], [5.433, 10.312, 6.735], [3.299, 4.069, 9.696], [9.622, 8.397, 10.024], [0.007, 1.735, 9.876], [9.619, 8.668, 8.428], [2.504, 10.096, 6.996], [2.319, 4.42, 5.741], [2.261, 8.677, 6.194], [0.765, 8.012, 6.134], [6.909, 7.007, 10.104], [1.303, 0.606, 6.623], [10.314, 9.224, 5.523], [4.114, 5.405, 14.91], [5.412, 8.695, 6.417], [7.575, 3.194, 5.664], [4.692, 4.29, 15.983], [3.786, 9.206, 16.085], [2.179, 2.894, 9.739], [4.657, 6.808, 14.194], [9.289, 1.123, 10.683], [10.273, 4.281, 9.958], [4.936, 7.294, 7.16], [9.408, 1.899, 13.487], [0.742, 3.058, 10.444], [6.409, 2.52, 7.967], [6.594, 1.3, 9.028], [6.242, 6.45, 7.607], [2.813, 5.11, 10.842], [8.523, 5.543, 8.586], [9.752, 8.774, 11.579], [10.264, 0.127, 6.407], [8.068, 0.921, 9.643], [0.808, 3.22, 12.019], [6.258, 9.973, 13.3], [6.426, 3.519, 12.27], [4.364, 6.965, 12.633], [9.132, 2.937, 6.071], [0.816, 5.0, 5.995], [6.099, 10.469, 8.218], [1.679, 7.456, 9.763], [6.217, 2.586, 6.342], [9.75, 4.507, 8.46], [4.522, 2.931, 15.182], [9.269, 3.171, 7.675], [0.504, 5.069, 7.593], [4.152, 6.164, 6.283], [0.719, 6.55, 5.43], [8.241, 8.663, 12.338], [3.755, 4.588, 6.514], [4.393, 1.922, 12.618], [2.544, 9.824, 8.588], [3.454, 4.271, 8.078], [0.25, 7.958, 12.505], [7.463, 6.754, 8.6], [8.639, 0.465, 13.971], [9.917, 10.376, 11.506], [3.888, 0.28, 6.594], [4.923, 3.544, 6.015], [2.848, 8.42, 9.345], [9.679, 10.195, 7.87], [4.374, 0.479, 21.036], [2.722, 2.467, 22.617], [10.497, 2.459, 22.812], [4.127, 7.708, 23.108], [2.755, 0.71, 24.568], [8.006, 0.71, 24.569], [1.913, 3.827, 17.847], [6.842, 4.296, 20.501], [10.49, 5.955, 22.816], [8.0, 4.209, 24.583], [9.369, 2.761, 19.043], [9.471, 4.219, 21.078], [1.277, 4.429, 19.821], [4.261, 3.642, 19.976], [9.373, 4.206, 23.108], [2.75, 4.207, 24.578], [0.316, 0.704, 24.627], [0.174, 9.543, 15.894], [2.714, 5.953, 22.62], [5.392, 9.265, 18.926], [7.964, 5.953, 22.622], [8.12, 5.994, 20.408], [7.973, 2.469, 22.622], [10.497, 9.453, 22.809], [6.756, 2.628, 18.486], [3.062, 10.48, 15.327], [1.464, 2.458, 24.2], [8.003, 7.706, 24.573], [9.442, 1.162, 20.996], [5.562, 7.713, 24.637], [6.224, 0.472, 17.984], [8.768, 10.379, 16.212], [7.184, 7.704, 20.486], [5.142, 6.386, 18.497], [4.126, 4.21, 23.107], [6.715, 2.461, 24.204], [5.243, 9.458, 22.816], [0.653, 4.988, 16.947], [6.891, 0.593, 20.028], [1.577, 5.802, 13.662], [7.858, 5.595, 18.432], [9.905, 1.475, 16.552], [1.742, 2.009, 19.273], [0.312, 7.707, 24.632], [5.714, 4.422, 18.8], [5.566, 0.71, 24.63], [9.378, 7.704, 23.105], [5.559, 4.209, 24.636], [6.113, 9.312, 20.831], [4.132, 0.711, 23.104], [2.751, 7.706, 24.575], [6.71, 5.958, 24.208], [5.248, 2.462, 22.815], [7.795, 2.39, 20.336], [5.24, 5.961, 22.821], [0.222, 2.626, 20.48], [2.721, 9.457, 22.619], [3.925, 7.807, 19.095], [1.118, 6.091, 20.85], [4.479, 7.974, 21.007], [1.463, 9.454, 24.2], [7.857, 9.541, 17.701], [7.973, 9.457, 22.62], [3.672, 1.777, 19.79], [0.309, 4.205, 24.634], [9.383, 0.706, 23.102], [6.713, 9.458, 24.202], [9.869, 7.009, 20.696], [6.171, 4.612, 16.564], [1.459, 5.953, 24.204], [2.144, 7.145, 19.662], [1.139, 0.834, 15.659], [5.761, 8.752, 11.097], [3.51, 8.798, 10.797], [8.832, 3.193, 14.257], [6.993, 7.283, 16.811], [8.728, 3.673, 16.802], [8.068, 8.798, 15.006], [3.077, 8.648, 17.401], [5.225, 0.976, 14.684], [2.217, 6.99, 11.77], [2.586, 3.687, 13.331], [4.395, 1.271, 18.089], [8.82, 5.901, 15.301], [3.797, 4.346, 17.361], [7.05, 1.14, 16.16], [0.46, 6.902, 15.322], [6.253, 6.743, 14.421], [1.895, 2.5, 16.412], [3.838, 7.96, 15.013], [0.459, 1.57, 13.95], [7.806, 5.16, 13.18]]}, "structure_after_r2SCAN": {"cell_angstrom": [10.5, 10.5, 30.0], "elements": "O Si O O Si O O O O O O O Si Si O O Si Si O O Si O O O O O O Si Si O Si Si O Si Si Si O Si O O O Si Si O O O O O Si Si O O Si Si O O O O O O Si O O O O Si O O O O Si O O O O Hf O O Hf O O O O O O O Hf O O O O O O Hf O O O O Hf O O O Hf Hf O O Hf Hf O O O O O O O O Hf O Hf O Hf Hf O Hf O Hf O Hf O Hf Hf O Hf O O Hf O Hf Hf O O Hf O Hf Ac O O Ac Ac O O Y Y Ac O O O O Ac O O O O Ac", "tags": "11101010001001110000010010011111101100010101111100010010000101001011001012222211221111222121212211221211112221111112122212222121211121212221121111111111111111111111", "positions_angstrom": [[4.832, 3.625, 10.229], [8.101, 9.886, 13.449], [8.96, 2.005, 11.728], [10.174, 3.996, 5.363], [5.47, 2.718, 11.413], [6.128, 1.006, 5.84], [5.857, 1.384, 10.465], [4.032, 7.667, 8.464], [0.287, 7.834, 7.678], [8.171, 8.088, 8.028], [5.684, 10.201, 16.149], [9.475, 1.37, 5.754], [5.433, 10.312, 6.735], [3.387, 4.122, 9.71], [9.67, 8.298, 9.992], [0.056, 1.83, 9.629], [9.619, 8.668, 8.428], [2.504, 10.096, 6.996], [2.319, 4.42, 5.741], [2.261, 8.677, 6.194], [0.765, 8.012, 6.134], [6.959, 6.989, 10.123], [1.303, 0.606, 6.623], [10.314, 9.224, 5.523], [4.337, 5.609, 14.777], [5.412, 8.695, 6.417], [7.575, 3.194, 5.664], [4.973, 4.543, 15.868], [4.231, 9.507, 15.945], [2.281, 2.933, 9.897], [4.994, 6.943, 14.063], [9.392, 1.113, 10.454], [10.33, 4.328, 9.961], [4.936, 7.294, 7.16], [9.97, 2.13, 13.078], [0.767, 3.054, 10.392], [6.409, 2.52, 7.967], [6.594, 1.3, 9.028], [6.242, 6.45, 7.607], [2.925, 5.167, 10.845], [8.523, 5.543, 8.586], [9.947, 8.86, 11.464], [10.264, 0.127, 6.407], [8.091, 0.872, 9.533], [0.655, 3.04, 12.011], [6.576, 10.301, 13.148], [6.631, 3.561, 12.145], [4.435, 7.276, 12.618], [9.132, 2.937, 6.071], [0.816, 5.0, 5.995], [6.099, 10.469, 8.218], [1.716, 7.495, 9.78], [6.217, 2.586, 6.342], [9.75, 4.507, 8.46], [4.889, 3.186, 15.063], [9.269, 3.171, 7.675], [0.504, 5.069, 7.593], [4.152, 6.164, 6.283], [0.719, 6.55, 5.43], [8.442, 8.908, 12.176], [3.755, 4.588, 6.514], [4.484, 2.133, 12.557], [2.544, 9.824, 8.588], [3.454, 4.271, 8.078], [0.393, 8.057, 12.456], [7.463, 6.754, 8.6], [9.098, 0.665, 13.767], [10.241, 10.413, 11.162], [3.888, 0.28, 6.594], [4.923, 3.544, 6.015], [2.89, 8.45, 9.358], [9.679, 10.195, 7.87], [4.812, 0.878, 20.804], [3.208, 2.843, 22.368], [10.982, 2.834, 22.563], [4.612, 8.084, 22.858], [3.24, 1.086, 24.319], [8.492, 1.086, 24.319], [2.173, 3.989, 17.509], [7.378, 4.626, 20.336], [10.976, 6.331, 22.567], [8.486, 4.585, 24.334], [9.79, 3.149, 18.825], [10.086, 4.685, 20.839], [1.79, 4.736, 19.508], [4.797, 4.036, 19.95], [9.859, 4.581, 22.858], [3.236, 4.583, 24.329], [0.802, 1.08, 24.378], [0.492, 9.709, 15.735], [3.2, 6.329, 22.371], [5.771, 9.608, 18.715], [8.45, 6.329, 22.373], [8.584, 6.356, 20.166], [8.459, 2.845, 22.373], [10.983, 9.829, 22.559], [7.175, 2.977, 18.308], [3.446, 10.617, 15.033], [1.95, 2.834, 23.95], [8.489, 8.082, 24.324], [9.899, 1.523, 20.769], [6.048, 8.089, 24.388], [6.637, 0.822, 17.766], [9.147, 10.664, 15.984], [7.602, 8.026, 20.298], [5.441, 6.705, 18.299], [4.612, 4.585, 22.858], [7.201, 2.837, 23.955], [5.729, 9.834, 22.566], [0.872, 5.139, 16.699], [7.353, 0.907, 19.814], [1.729, 5.854, 13.56], [8.139, 5.93, 18.237], [10.37, 1.682, 16.446], [2.148, 2.309, 18.994], [0.798, 8.082, 24.383], [6.175, 4.803, 18.656], [6.052, 1.085, 24.381], [9.864, 8.08, 22.855], [6.045, 4.585, 24.387], [6.545, 9.647, 20.567], [4.618, 1.087, 22.854], [3.237, 8.082, 24.326], [7.196, 6.334, 23.958], [5.733, 2.838, 22.565], [8.226, 2.702, 20.095], [5.726, 6.337, 22.572], [0.661, 2.985, 20.202], [3.207, 9.832, 22.37], [4.293, 8.157, 18.904], [1.51, 6.359, 20.593], [4.91, 8.324, 20.796], [1.949, 9.83, 23.95], [8.198, 9.865, 17.472], [8.459, 9.832, 22.371], [4.088, 2.226, 19.633], [0.795, 4.581, 24.384], [9.869, 1.081, 22.853], [7.199, 9.834, 23.952], [10.313, 7.389, 20.45], [6.438, 4.919, 16.437], [1.945, 6.329, 23.954], [2.527, 7.514, 19.52], [1.536, 0.939, 15.533], [5.864, 8.86, 11.103], [3.588, 8.878, 10.754], [9.348, 3.37, 13.943], [7.259, 7.526, 16.483], [8.996, 3.868, 16.479], [8.339, 9.064, 14.82], [3.434, 9.06, 17.252], [5.596, 1.296, 14.48], [2.354, 7.047, 11.763], [2.671, 3.689, 13.44], [4.824, 1.701, 17.967], [8.999, 6.068, 15.122], [4.049, 4.592, 17.224], [7.498, 1.524, 15.972], [0.594, 7.138, 15.134], [6.589, 6.748, 14.012], [2.31, 2.764, 15.953], [4.616, 8.13, 15.132], [0.907, 1.557, 13.807], [8.154, 5.228, 12.8]]}, "run_times": ["melt and quench of 2 cells with the learned potential PET-MAD, 64 runs (164 atoms): 2,298 to 8,428 s each on 4 vCPUs (AMD EPYC, Intel Xeon).", "r²SCAN relaxation, 128 runs (164 atoms): 363 to 3,059 s each on 16 vCPUs (AMD EPYC, Intel Xeon).", "HSE06 single point, 4 runs (164 atoms): 1,008 to 1,417 s each on 16 vCPUs (AMD EPYC, Intel Xeon)."]}